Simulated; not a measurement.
{"formula": "Tl2HgNp3O12", "space_group": "C2/m", "property": "electric field gradients and quadrupole couplings", "method": {"name": "r²SCAN", "program": "dft", "known_error": "These runs use the DFT code's usual PAW data, as the ground state did."}, "notes": ["The gradients are for atoms at rest. Vzz is the tensor's principal value of largest size. A coupling is the size of eQVzz/h, for the isotope's tabulated quadrupole moment Q (Stone, IAEA, INDC(NDS)-0833, 2021). A site's number counts its element's sites in the structure's order.", "Spin–orbit coupling is left out, which can move the gradients at and beside Tl, Hg and Np. In our tests it moved some heavy elements' by next to nothing, and Bi's in Bi₂Se₃ by over half.", "We haven't compared a gradient at Tl and Hg with measurement, so the known error doesn't cover it.", "The gradients are those of the magnetic state, whose order, uneven filling of the orbitals or slight distortion can give a site a gradient or an asymmetry that the structure's symmetry forbids. Where it makes a site's atoms differ, the largest is given. An NQR line leaves out the hyperfine field of that order, which would split it.", "The remaining notes are on the crystal's structure and ground state.", "A partly filled 5f shell has several states in r²SCAN, and a calculation can end in one that is up to 0.1 eV per atom above the lowest, with another gap and another ranking of the magnetic orders. An order of the 5f electrons can distort a crystal far more here than it really does: in our tests it strained a cubic one by 3.5%.", "The ground state's moments on neptunium are the spins alone, without the orbital moments that spin–orbit coupling brings. The real moments on neptunium, and their order, may be quite different, or they may vanish.", "r²SCAN puts the filled 5f levels of neptunium too high and the empty ones too low, so the real gap may be much wider than r²SCAN's, as it was by 1.5 to 2 eV in our tests of three dioxides.", "With spin–orbit coupling a gap in r²SCAN is usually too narrow, so it needn't be nearer the real one than the gap without.", "r²SCAN can choose the wrong magnetic order, or give one to a crystal that really has none."], "caution": "Some of these results are doubtful; see the notes after them.", "values": {"sites": {"Tl": {"Vzz_1e21_V_per_m2": -11.3, "asymmetry": 0.85}, "Hg": {"Vzz_1e21_V_per_m2": -57.9, "asymmetry": 0.08, "Vzz_axis": "towards a neighbouring O", "isotope": "201Hg", "quadrupole_coupling_size_MHz": 542, "highest_NQR_line_MHz": 271}, "Np1": {"Vzz_1e21_V_per_m2": null}, "Np2": {"Vzz_1e21_V_per_m2": null}, "O1": {"Vzz_1e21_V_per_m2": 9.26, "asymmetry": 0.54, "isotope": "17O", "quadrupole_coupling_size_MHz": 5.73, "highest_NQR_line_MHz": 1.64}, "O2": {"Vzz_1e21_V_per_m2": -3.81, "asymmetry": 0.58, "isotope": "17O", "quadrupole_coupling_size_MHz": 2.36, "highest_NQR_line_MHz": 0.668}, "O3": {"Vzz_1e21_V_per_m2": 3.66, "asymmetry": 0.92, "isotope": "17O", "quadrupole_coupling_size_MHz": 2.26, "highest_NQR_line_MHz": 0.606}, "O4": {"Vzz_1e21_V_per_m2": 2.45, "asymmetry": 0.39, "isotope": "17O", "quadrupole_coupling_size_MHz": 1.52, "highest_NQR_line_MHz": 0.442}}}, "structure": {"cell": {"a": 12.868, "b": 7.944, "c": 7.246, "beta": 119.32}, "sites": [["Tl", "4i", 0.3269, 0, 0.5344], ["Hg", "2a", 0, 0, 0], ["Np", "2c", 0, 0, 0.5], ["Np", "4e", 0.25, 0.25, 0], ["O", "4i", 0.083, 0, 0.3185], ["O", "4i", 0.2527, 0, 0.1102], ["O", "8j", 0.1179, 0.1842, 0.6842], ["O", "8j", 0.1378, 0.3025, 0.069]], "relaxed_in": "r²SCAN", "starting_structure": "a calculated one from the Alexandria database"}, "ground_state": {"method": "r²SCAN", "program": "dft", "energy_above_hull_meV_per_atom": 54, "magnetic_order": "ferromagnetic", "kind_of_order_is_decided_in_this_method": false}, "notes_on_the_results": {"notes": ["In 10²¹ V/m², Vzz comes out as +19.0 (asymmetry 0.07) at Np1 and +117 (asymmetry 0.10) at Np2. That isn't given as a value, since the f shell may be partly filled, and this calculation can't be relied on for which of its orbitals are filled.", "Where the asymmetry is near 1, Vzz's sign and axis say little.", "The remaining notes are on the crystal's structure and ground state.", "The crystal's relaxation began in space group R-3m with 18 atoms in the primitive cell, and didn't keep that symmetry.", "The magnetic order is undecided, since the lowest states are too close to rank with confidence."]}, "run_times": {"this_property": ["r²SCAN single point with electric field gradients (18 atoms, 196 k-points, spin-polarised): 1.8 min on 16 vCPUs (Intel Xeon)."]}}